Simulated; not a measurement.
{"formula": "Th2NbB6C3", "space_group": "P6/mmm", "property": "relaxed structure and formation energy", "method": {"name": "r²SCAN", "program": "our DFT code", "known_error": "On alloys and other crystals with few anions or none in our tests, it missed measured formation enthalpies by 0.05 eV per atom and volumes by 1.5% on average. Its competing phases and elements may have used any of our builds. Put on one zero, their energies agreed within 0.13 meV per atom in nine of ten, but about one magnetic run in fifty ended in another state."}, "notes": ["A learned potential took the relaxation's first steps, and DFT finished it. No distortion of lower symmetry was looked for, except any that an order of spins or orbitals brings, so the crystal may be unstable against one.", "The values with spin–orbit coupling rest on a further run, with no atom moved. All the others leave it out. In our tests on ThN and ThTe, the coupling raised the formation energy by 0.01 eV per atom in our DFT code, but by 0.06 and 0.03 in VASP.", "The hull is built from a list of measured and predicted phases of these elements, in the same method. Most of those were relaxed by a learned potential and then loosely by DFT, which in a few left the potential's cell as it was.", "In our tests the cohesive energies of 22 transition metals missed by 0.4 eV per atom on average, and a compound carries its elements' errors in proportion.", "In our tests the cohesive energies of Th to Cm missed by up to 1 eV per atom.", "The states at the Fermi level are averaged over about 0.1 eV.", "Our list of phases has no other structure of this formula, so none was compared.", "Thorium has no stable isotope, so this crystal is radioactive."], "values": {"formation_energy_eV_per_atom": -0.614, "energy_above_hull_meV_per_atom": 0, "cohesive_energy_eV_per_atom": 7.14, "band_gap_eV": 0.0, "states_at_fermi_level_per_eV_per_atom": 0.23, "unenhanced_sommerfeld_coefficient_mJ_per_K2_per_mol_of_atoms": 0.53, "density_g_per_cm3": 8.25, "volume_Å3_per_atom": 11.03, "magnetic_order": "none", "formation_energy_with_spin_orbit_eV_per_atom": -0.61, "band_gap_with_spin_orbit_eV": 0.0, "states_at_fermi_level_with_spin_orbit_per_eV_per_atom": 0.23, "dimensions_of_bonding": 3, "is_polar": false, "nearest_neighbours_Å": {"B–C": 1.52, "Nb–B": 2.5, "Th–C": 2.59}, "neighbours": {"Th": "6 C at 2.59 Å, 12 B at 3.01 Å, 5 Th (2 at 3.51 and 3 at 3.81 Å) and 3 Nb at 3.81 Å", "Nb": "12 B at 2.50 Å and 2 Nb at 3.51 Å", "B": "1 C at 1.52 Å, 2 B at 1.78 Å and 2 Nb at 2.50 Å", "C": "2 B at 1.52 Å (180° apart) and 4 Th at 2.59 Å"}, "lowest_mixture_of_other_formulas": [{"formula": "ThB2C", "space_group": "R-3m", "share_of_atoms": 0.476, "formation_energy_eV_per_atom": -0.591, "structure_is_from": "the Materials Project"}, {"formula": "ThB4", "space_group": "P4/mbm", "share_of_atoms": 0.238, "formation_energy_eV_per_atom": -0.652, "structure_is_from": "the Materials Project"}, {"formula": "Nb7B6C3", "space_group": "Cmmm", "share_of_atoms": 0.191, "formation_energy_eV_per_atom": -0.77, "structure_is_from": "the Materials Project"}, {"formula": "C", "share_of_atoms": 0.095}], "energy_above_that_mixture_meV_per_atom": -31}, "structure": {"cell": {"a": 6.602, "c": 3.507}, "sites": [["Th", "2c", "1/3", "2/3", 0], ["Nb", "1a", 0, 0, 0], ["B", "6k", 0.2691, 0, 0.5], ["C", "3g", 0.5, 0, 0.5]], "relaxed_in": "r²SCAN", "before_relaxation": {"source": "a calculated one, made by putting other elements into a structure from the Materials Project or the Crystallography Open Database and relaxing it with the learned potential PET-OMat", "space_group": "P6/mmm", "cell": {"a": 6.606, "c": 3.515}, "sites": [["Th", "2c", "1/3", "2/3", 0], ["Nb", "1a", 0, 0, 0], ["B", "6k", 0.2698, 0, 0.5], ["C", "3g", 0.5, 0, 0.5]]}}, "notes_on_the_results": {"notes": ["Through its 6 C, Th shares faces with 2 Th, edges with 3 Th, and corners with 6 Th (Th–C–Th 180°). That count leaves out Nb and B.", "The formation energy is relative to fcc Th, bcc Nb, α-rhombohedral B and graphite.", "No lower state came from starting with parallel or opposed spins."]}, "run_times": {"relaxation_and_ground_state": ["The learned potential PET-MAD, first guess at the structure, which DFT may not use (12 atoms): 15 s on 4 vCPUs (AMD EPYC).", "Our DFT code, r²SCAN single point, 7 runs: from 5 s (12 atoms, 270 k-points, light settings) to 11 s (24 atoms, 135 k-points, spin-polarised, light settings) on 4 vCPUs (AMD EPYC), summing to 48 s.", "Our DFT code, r²SCAN single point, 2 runs (24 atoms, 180 k-points, spin-polarised, light settings): 8 to 13 s each on 16 vCPUs (AMD EPYC).", "Our DFT code, r²SCAN relaxation, 2 runs (12 atoms): 8 s (896 k-points, 4 steps) and 10 s (396 k-points, 5 steps) on 16 vCPUs (Intel Xeon).", "Our DFT code, r²SCAN single point with band energies (12 atoms, 396 k-points, bands at 158 k-points): 4 s on 16 vCPUs (AMD EPYC).", "Our DFT code, r²SCAN single point with density of states (12 atoms, 200 k-points, 1,600-point k-mesh for the density of states): 8 s on 4 vCPUs (AMD EPYC).", "Our DFT code, r²SCAN+SOC single point with density of states (12 atoms, 200 k-points, 1,600-point k-mesh for the density of states): 11 s on 16 vCPUs (AMD EPYC).", "Together these used 19 vCPU-minutes."]}}